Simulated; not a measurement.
{"formula": "KSmMgCl6", "space_group": "P-31c", "property": "refractive index and optical absorption", "method": {"name": "r²SCAN+rVV10 by independent particles, moved to HSE06's gap, without excitons, local fields, phonons or spin–orbit coupling", "program": "our DFT code", "known_error": "We have no test with 4f electrons held in the core, and in our tests on 54 other crystals with direct gaps over 1.2 eV, it missed the refractive index measured below the gap by 3% on average."}, "notes": ["The 4f electrons of Sm are held in the core, so every transition from or to them is missing, and the real crystal can absorb light below these onsets.", "The onsets rest on HSE06's gap, which is too narrow in such halides, and leave out excitons, which lower a real edge and so take back part of that error. In our tests on five, that gap lay from 1.5 eV under the measured edge of absorption to 0.3 above it.", "The remaining notes are on the crystal's structure and ground state.", "Sm is calculated as trivalent, with its 4f electrons held in the core, so their moment and levels are left out. Its PAW file is pslibrary's, regenerated with an added f projector that was set by agreement with VASP.", "Sm's empty 4f level may really lie below the conduction band, and narrow the gap.", "The gap in r²SCAN+rVV10 is usually too narrow, unless a real 4f level lies inside it."], "values": {"refractive_index_at_long_wavelengths": 1.66, "electronic_permittivity": 2.75, "refractive_index_at_589_nm": 1.68, "refractive_index_at_589_nm_by_polarisation": {"across c": 1.69, "along c": 1.66}, "birefringence_at_long_wavelengths": 0.024, "birefringence_at_589_nm": 0.026, "abbe_number": 44, "onset_of_direct_absorption_at_1_per_μm_eV": 6.57, "onset_above_band_gap_eV": 0.1, "onset_of_direct_absorption_at_10_per_μm_eV": 6.7, "direct_absorption_at_589_nm_per_μm": 0, "efficiency_of_an_ideal_solar_cell_0.5_μm_thick_by_direct_absorption_percent": 0.0}, "structure": {"cell": {"a": 6.791, "c": 13.041}, "sites": [["K", "2b", 0, 0, 0], ["Sm", "2c", "1/3", "2/3", 0.25], ["Mg", "2d", "2/3", "1/3", 0.25], ["Cl", "12i", 0.0212, 0.3804, 0.6373]], "relaxed_in": "r²SCAN+rVV10", "starting_structure": "a calculated one from the Alexandria database"}, "ground_state": {"method": "r²SCAN+rVV10", "program": "our DFT code", "energy_above_hull_meV_per_atom": 48, "magnetic_order_without_4f_moments": "none"}, "notes_on_the_results": {"notes": ["Every transition is moved up by 0.90 eV, which makes the least direct gap 6.49 eV, as in HSE06. The band gap in HSE06 is 6.47 eV, and without phonons nothing is absorbed between the two.", "The transition across r²SCAN+rVV10's least direct gap, at Γ, is forbidden or nearly so: its Kane energy 2|p|²/m is under 0.01 eV. The first transition at that point whose mean Kane energy is 1 eV or more lies 0.32 eV higher.", "Up to 13 eV, the mean ε₂, smoothed by 0.1 eV, has peaks of 3.2 at 7.1 eV, 4.6 at 9.2 eV and 3.6 at 10.9 eV."]}, "run_times": {"this_property": ["Our DFT code, HSE06 single point with band energies (18 atoms, 12 k-points, bands at 5 k-points): 2.7 min on 16 vCPUs (Intel Xeon).", "Our DFT code, r²SCAN+rVV10 single point with independent-particle optics (18 atoms, 48 k-points, 182 bands, k·p interpolation between the k-points): 2.5 min on 4 vCPUs (Intel Xeon).", "Our DFT code, r²SCAN+rVV10 single point with independent-particle optics (18 atoms, 48 k-points, 1 k-point for the optics, 67 empty bands): 68 s on 4 vCPUs (Intel Xeon).", "Together these used 58 vCPU-minutes."]}}